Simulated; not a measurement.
{"subject": "A step of wet etching: the Si–Ge bond of SiH(OH)₂–GeH₃, attacked in water by HF with H₃O⁺, with 3 further water molecules", "context": "The cluster is a free molecule that stands for one site of SiGe, with no lattice to hold it. The etchant is met in acidified HF. Clusters and etchants are crossed systematically, so this needn't be a workable etch, and one step's rate isn't a film's etch rate.", "cluster_smiles": "O[SiH:1](O)[GeH3:2]", "etchant_smiles": "[FH:3].[OH3+]", "numbered_atoms": "1 is the centre, 2 leaves it, and 3 or an atom like it attacks. Protons on N, O, S and halogens are free to move, so the names are of the starting forms.", "total_charge": 1, "method": {"search": "A learned potential (OrbMol-v2), with a correction for the solvent that we fitted to DFT, searched at random for the complexes, intermediates and saddles, with protons passing directly or by way of the other molecules. It kept only paths on which the named etchant breaks the named bond, though a water may bind the centre too, and which leave the cluster's other bonds whole. So an attack by another of the molecules, on another bond or on a capping group may be faster. Most of that search ran on a quicker network that we taught to copy the potential, which then refined the lowest. All structures are closed shells, so no path by way of radicals, or of the solid's own electrons and holes, was searched.", "structures_and_vibrations": "B3LYP-D4 in PySCF, in a C-PCM continuum of water with SMD's radii (but at least 2 Å for metals), then converged the lowest candidates, followed each saddle downhill to both its ends by relaxations in short steps, and gave the vibrations, by differences of its forces. Its basis is def2-SVP on H to F, and def2-TZVP on heavier atoms without the main groups' f functions, with diffuse functions on N, chalcogens and halogens. Every structure, vibration and energy here is from DFT or beyond. ", "energies": "Final energies are single points by PySCF, in the def2-TZVPD basis with density fitting, in SMD's continuum of water at 25 °C, with SMD18's radii for Br and I and at least 2 Å for each metal. Elements past Kr have def2's scalar-relativistic core potentials, and there is no other relativity, no spin–orbit coupling and no counterpoise correction. The second continuum is C-PCM, with 1.2 times the van der Waals radii (1.32 Å for H, and at least 2.4 Å for metals) and no surface tensions. The values in a vacuum are on the same structures. There most ions with two or more negative charges don't bind their last electrons, which only the basis holds in. CCSD(T) is a composite estimate of its basis limit in a vacuum, with ωB97M-V's solvation energy added: Hartree–Fock in quadruple zeta, MP2's correlation extrapolated from triple and quadruple zeta (both by PySCF), and Psi4's DLPNO-CCSD(T) less its local MP2 in triple zeta, with its normal cut-offs, but for a tight one on pairs and looser ones on triples. The bases are jun-cc-pV(n+d)Z for H, B to F and Al to Cl, cc-pwCVnZ for the d block, and aug-cc-pwCVnZ less its highest diffuse shell for the heavier p block, with core potentials from Cu on. The d block's outer cores and the heavier p block's d shells are correlated, and other cores are frozen. On 14 small reactions of ours, the local approximation was 0.014 eV (0.6% of their mean size) from canonical CCSD(T) on average, and at most 0.04 eV (3%), and bound every complex a little too weakly.", "charges_and_bond_orders": "Charges, Wiberg's bond orders (both in intrinsic atomic orbitals) and frontier levels are ωB97M-V's in SMD. Atoms are numbered by their lines in that point's own structure, and angles are in degrees.", "free_energies": "A free energy adds to each method's energy the zero-point and thermal terms of a rigid rotor and harmonic oscillator, with Grimme's free-rotor entropy for soft modes, at 1 mol/L. Each state is the lowest arrangement that was found for it, with no symmetry number or entropy of conformers, so values are for one bond. Changes of conformer and of hydrogen bonds, the moves of protons away from an intermediate's centre or within the reactants' and products' complexes, and a metal's uptake of water are all taken to be fast.", "barriers_and_rates": "The barrier is the largest rise in free energy along the path, from the separate reactants, their complex, or any intermediate that is reached before that rise's top. B3LYP-D4, with estimated thermal terms, judges which minima off the path are so reached. But where such a minimum seemed deep enough to raise the barrier, and its way in lay within about 30 kJ/mol of that top, ωB97M-V at 25 °C settles it for all methods. Every method's barrier is along the path that is lowest by ωB97M-V, which needn't be its own lowest. Rates are Eyring's, with no tunnelling or recrossing. The continuum is that of pure water at 25 °C at every temperature, which is a rough stand-in for a hot or concentrated bath, and its own entropy is counted in the energy. Bringing molecules together costs a gas's entropy here, so a barrier from the separate reactants probably grows too fast with temperature, by roughly 15 kJ/mol in 100 K, and these rates give no reliable activation energy."}, "known_errors": "These calculations missed their check against measurements, in every method. On 31 measured rates of molecules in water, ωB97M-V's barriers are 13 kJ/mol (17%) off on average, which is over a hundredfold in rate. It orders 49 of 53 clearly different pairs of molecules' rates rightly, but its differences are about as far off as the measured ones are large. Against 19 etch rates of Si, Ge and their compounds, each taken as one site's barrier, it's 27 kJ/mol (30%) off, and orders only 16 of 21 clear pairs rightly, so it doesn't predict selectivities. Its 22 activation energies are 30 kJ/mol (51%) too low on average. No molecule tested an oxidation, fluoride's attack on Si, or any bond of Si or Ge but Si–O, and nothing tested HfO₂, ZrO₂, a low-k film or any III–V compound but AlN. For bonds of Ge, ωB97M-V rightly makes SiGe slower than Si in TMAH, but with a barrier 40 kJ/mol (46%) too high. That of Ge in H₂O₂ is 57 (83%) too high, which wrongly makes it slower than Si there, though it really etches far faster. In our own tests, three new searches in place of the one, with an earlier and less thorough way of following them up, moved 102 barriers by 4 kJ/mol (6%) on average, 13 of them by over 10, and by at most 26. Converging and vibrating the structures again in a triple-zeta basis on every atom moved 21 smaller cases' barriers by 1.2 kJ/mol (1.4%) on average, and by at most 4. The forces leave out the grid's response. Adding it, on a finer grid, moved 34 structures' free energies by 0.3 kJ/mol on average (0.4% of a typical barrier), and by at most 3.", "separate_reactants": {"about": "The zero of every level is the cluster alone at 1 mol/L, and the etchant together with its waters at 1 mol/L, each in the continuum. That leaves out the coming together of HF and H₃O⁺ from a dilute bath, whose free energy is +21 kJ/mol by ωB97M-V at 1 mol/L, from three waters round each.", "cluster": {"centre": "Si2", "centre's_charge": 1.28, "centre's_neighbours": [{"atoms": "Si2–Ge4", "group": "GeH₃, which leaves", "length_ang": 2.392, "bond_order": 0.92, "charge": 0.14}, {"atoms": "Si2–O1", "group": "OH", "length_ang": 1.658, "bond_order": 0.75, "charge": -0.91, "hydrogen_bonds_accepted": 0, "angle_from_the_leaving_atom": 110}, {"atoms": "Si2–O3", "group": "OH", "length_ang": 1.658, "bond_order": 0.75, "charge": -0.91, "hydrogen_bonds_accepted": 0, "angle_from_the_leaving_atom": 111}, {"atoms": "Si2–H6", "group": "H", "length_ang": 1.477, "bond_order": 0.89, "charge": -0.18, "angle_from_the_leaving_atom": 115}], "highest_filled_eV": -9.667, "lowest_empty_eV": 0.887}, "etchant_with_its_waters": {"molecules": "HF + H₃O⁺ + 3 H₂O", "highest_filled_eV": -12.274, "imaginary_modes_counted_as_real_per_cm": ["30i"]}}, "mechanism": "associative: the centre takes a new group, and the bond breaks afterwards", "lowest_path_found": [{"point": "the reactants' complex", "molecules": "GeSiH₆O₂ + HF + H₃O⁺ + 3 H₂O", "free_energy_at_25_C_kJ_per_mol": {"ωB97M-V": 25.7, "PBE0-D3(BJ)": 19.9, "r²SCAN-D4": 22.1, "LC-ωPBE-D3(BJ)": 25.4, "ωB97M-V in C-PCM": 26.2}, "energy_without_thermal_terms_by_ωB97M-V_kJ_per_mol": -36.8, "centre": "Si2", "centre's_charge": 1.27, "centre's_neighbours": [{"atoms": "Si2–Ge4", "group": "GeH₃, which leaves", "length_ang": 2.392, "bond_order": 0.93, "charge": 0.16}, {"atoms": "Si2–O1", "group": "OH", "length_ang": 1.681, "bond_order": 0.67, "charge": -0.86, "hydrogen_bonds_accepted": 1, "angle_from_the_leaving_atom": 110}, {"atoms": "Si2–O3", "group": "OH", "length_ang": 1.646, "bond_order": 0.78, "charge": -0.89, "hydrogen_bonds_accepted": 1, "angle_from_the_leaving_atom": 111}, {"atoms": "Si2–H11", "group": "H", "length_ang": 1.481, "bond_order": 0.89, "charge": -0.18, "angle_from_the_leaving_atom": 114}]}, {"point": "saddle 1", "what": "Between the two ends of its descents, Si2–F5 forms and H16 moves from F5 to O7.", "unstable_mode_per_cm": "150i", "that_mode_mostly_changes": ["Si2–F5", "F5–H16"], "free_energy_at_25_C_kJ_per_mol": {"ωB97M-V": 68.5, "PBE0-D3(BJ)": 72.2, "r²SCAN-D4": 66.8, "LC-ωPBE-D3(BJ)": 74.9, "ωB97M-V in C-PCM": 76.9}, "energy_without_thermal_terms_by_ωB97M-V_kJ_per_mol": -4.3, "centre": "Si2", "centre's_charge": 1.27, "centre's_neighbours": [{"atoms": "Si2–Ge4", "group": "GeH₃, which leaves", "length_ang": 2.393, "bond_order": 0.91, "charge": 0.17}, {"atoms": "Si2–O1", "group": "OH", "length_ang": 1.707, "bond_order": 0.66, "charge": -0.85, "hydrogen_bonds_accepted": 1, "angle_from_the_leaving_atom": 119}, {"atoms": "Si2–O3", "group": "OH", "length_ang": 1.685, "bond_order": 0.72, "charge": -0.87, "hydrogen_bonds_accepted": 1, "angle_from_the_leaving_atom": 120}, {"atoms": "Si2–F5", "group": "F", "length_ang": 2.045, "bond_order": 0.25, "charge": -0.6, "hydrogen_bonds_accepted": 1, "angle_from_the_leaving_atom": 81}, {"atoms": "Si2–H11", "group": "H", "length_ang": 1.508, "bond_order": 0.81, "charge": -0.26, "angle_from_the_leaving_atom": 102}], "other_changing_bonds": [{"atoms": "F5–H16", "length_ang": 1.31, "bond_order": 0.27}, {"atoms": "O7–H16", "length_ang": 1.08, "bond_order": 0.55}]}, {"point": "intermediate 1", "what": "an adduct", "molecules": "GeSiH₆O₂F⁻ + 2 H₃O⁺ + 2 H₂O", "free_energy_at_25_C_kJ_per_mol": {"ωB97M-V": 48.2, "PBE0-D3(BJ)": 50.9, "r²SCAN-D4": 47.2, "LC-ωPBE-D3(BJ)": 55.1, "ωB97M-V in C-PCM": 60.6}, "energy_without_thermal_terms_by_ωB97M-V_kJ_per_mol": -22.0, "centre": "Si2", "centre's_charge": 1.41, "centre's_neighbours": [{"atoms": "Si2–Ge4", "group": "GeH₃, which leaves", "length_ang": 2.491, "bond_order": 0.77, "charge": 0.01}, {"atoms": "Si2–O1", "group": "OH", "length_ang": 1.722, "bond_order": 0.62, "charge": -0.82, "hydrogen_bonds_accepted": 1, "angle_from_the_leaving_atom": 90}, {"atoms": "Si2–O3", "group": "OH", "length_ang": 1.71, "bond_order": 0.65, "charge": -0.85, "hydrogen_bonds_accepted": 1, "angle_from_the_leaving_atom": 91}, {"atoms": "Si2–F5", "group": "F", "length_ang": 1.738, "bond_order": 0.46, "charge": -0.67, "hydrogen_bonds_accepted": 0, "angle_from_the_leaving_atom": 179}, {"atoms": "Si2–H11", "group": "H", "length_ang": 1.491, "bond_order": 0.82, "charge": -0.23, "angle_from_the_leaving_atom": 91}], "imaginary_modes_counted_as_real_per_cm": ["15i"]}, {"point": "saddle 2", "what": "Between the two ends of its descents, Si2–Ge4 breaks.", "unstable_mode_per_cm": "78i", "that_mode_mostly_changes": ["Si2–Ge4"], "free_energy_at_25_C_kJ_per_mol": {"ωB97M-V": 73.9, "PBE0-D3(BJ)": 79.3, "r²SCAN-D4": 75.3, "LC-ωPBE-D3(BJ)": 97.2, "ωB97M-V in C-PCM": 90.3}, "energy_without_thermal_terms_by_ωB97M-V_kJ_per_mol": 8.0, "centre": "Si2", "centre's_charge": 1.67, "centre's_neighbours": [{"atoms": "Si2–Ge4", "group": "GeH₃, which leaves", "length_ang": 3.245, "bond_order": 0.23, "charge": -0.35}, {"atoms": "Si2–O1", "group": "OH", "length_ang": 1.658, "bond_order": 0.71, "charge": -0.86, "hydrogen_bonds_accepted": 1, "angle_from_the_leaving_atom": 80}, {"atoms": "Si2–O3", "group": "OH", "length_ang": 1.662, "bond_order": 0.69, "charge": -0.84, "hydrogen_bonds_accepted": 1, "angle_from_the_leaving_atom": 80}, {"atoms": "Si2–F5", "group": "F", "length_ang": 1.629, "bond_order": 0.59, "charge": -0.6, "hydrogen_bonds_accepted": 0, "angle_from_the_leaving_atom": 175}, {"atoms": "Si2–H11", "group": "H", "length_ang": 1.46, "bond_order": 0.86, "charge": -0.18, "angle_from_the_leaving_atom": 81}]}, {"point": "intermediate 2", "what": "an intermediate with the bond broken and a new group on the centre", "molecules": "SiH₃O₂F + GeH₃⁻ + 2 H₃O⁺ + 2 H₂O", "free_energy_at_25_C_kJ_per_mol": {"ωB97M-V": 55.6, "PBE0-D3(BJ)": 57.2, "r²SCAN-D4": 49.8, "LC-ωPBE-D3(BJ)": 79.2, "ωB97M-V in C-PCM": 70.0}, "energy_without_thermal_terms_by_ωB97M-V_kJ_per_mol": -8.7, "centre": "Si2", "centre's_charge": 1.76, "centre's_neighbours": [{"atoms": "Si2–Ge4", "group": "GeH₃, which leaves", "length_ang": 4.248, "bond_order": 0, "charge": -0.27}, {"atoms": "Si2–O1", "group": "OH", "length_ang": 1.645, "bond_order": 0.72, "charge": -0.87, "hydrogen_bonds_accepted": 1, "angle_from_the_leaving_atom": 92}, {"atoms": "Si2–O3", "group": "OH", "length_ang": 1.624, "bond_order": 0.78, "charge": -0.88, "hydrogen_bonds_accepted": 1, "angle_from_the_leaving_atom": 40}, {"atoms": "Si2–F5", "group": "F", "length_ang": 1.612, "bond_order": 0.63, "charge": -0.58, "hydrogen_bonds_accepted": 0, "angle_from_the_leaving_atom": 79}, {"atoms": "Si2–H11", "group": "H", "length_ang": 1.463, "bond_order": 0.86, "charge": -0.19, "angle_from_the_leaving_atom": 149}]}, {"point": "saddle 3", "what": "Between the two ends of its descents, H12 moves from O9 to O3 and H19 moves from O3 to Ge4.", "unstable_mode_per_cm": "615i", "that_mode_mostly_changes": ["Ge4–H19", "O3–H19"], "free_energy_at_25_C_kJ_per_mol": {"ωB97M-V": 53.7, "PBE0-D3(BJ)": 52.8, "r²SCAN-D4": 42.8, "LC-ωPBE-D3(BJ)": 73.4, "ωB97M-V in C-PCM": 66.7}, "energy_without_thermal_terms_by_ωB97M-V_kJ_per_mol": -4.1, "note": "By ωB97M-V, with the thermal terms, it lies under a neighbouring minimum, and so is no barrier from that side.", "centre": "Si2", "centre's_charge": 1.75, "centre's_neighbours": [{"atoms": "Si2–Ge4", "group": "GeH₃, which leaves", "length_ang": 4.172, "bond_order": 0, "charge": -0.17}, {"atoms": "Si2–O1", "group": "OH", "length_ang": 1.649, "bond_order": 0.71, "charge": -0.87, "hydrogen_bonds_accepted": 1, "angle_from_the_leaving_atom": 93}, {"atoms": "Si2–O3", "group": "OH", "length_ang": 1.615, "bond_order": 0.81, "charge": -0.91, "hydrogen_bonds_accepted": 1, "angle_from_the_leaving_atom": 39}, {"atoms": "Si2–F5", "group": "F", "length_ang": 1.615, "bond_order": 0.62, "charge": -0.59, "hydrogen_bonds_accepted": 0, "angle_from_the_leaving_atom": 80}, {"atoms": "Si2–H11", "group": "H", "length_ang": 1.465, "bond_order": 0.86, "charge": -0.2, "angle_from_the_leaving_atom": 150}], "other_changing_bonds": [{"atoms": "O3–H12", "length_ang": 1.46, "bond_order": 0.21}, {"atoms": "O3–H19", "length_ang": 1.149, "bond_order": 0.48}, {"atoms": "Ge4–H19", "length_ang": 1.951, "bond_order": 0.42}, {"atoms": "O9–H12", "length_ang": 1.051, "bond_order": 0.6}]}, {"point": "the products' complex", "molecules": "SiH₃O₂F + GeH₄ + H₃O⁺ + 3 H₂O", "free_energy_at_25_C_kJ_per_mol": {"ωB97M-V": -98.9, "PBE0-D3(BJ)": -79.9, "r²SCAN-D4": -90.4, "LC-ωPBE-D3(BJ)": -85.3, "ωB97M-V in C-PCM": -88.3}, "energy_without_thermal_terms_by_ωB97M-V_kJ_per_mol": -161.7, "centre": "Si2", "centre's_charge": 1.75, "centre's_neighbours": [{"atoms": "Si2–Ge4", "group": "GeH₄, which leaves", "length_ang": 4.505, "bond_order": 0, "charge": 0.39}, {"atoms": "Si2–O1", "group": "OH", "length_ang": 1.619, "bond_order": 0.82, "charge": -0.92, "hydrogen_bonds_accepted": 0}, {"atoms": "Si2–O3", "group": "OH", "length_ang": 1.633, "bond_order": 0.75, "charge": -0.9, "hydrogen_bonds_accepted": 1}, {"atoms": "Si2–F5", "group": "F", "length_ang": 1.619, "bond_order": 0.61, "charge": -0.59, "hydrogen_bonds_accepted": 0}, {"atoms": "Si2–H11", "group": "H", "length_ang": 1.464, "bond_order": 0.86, "charge": -0.2}]}], "barrier": {"at_25_C_kJ_per_mol": {"ωB97M-V": 73.9, "PBE0-D3(BJ)": 79.3, "r²SCAN-D4": 75.3, "LC-ωPBE-D3(BJ)": 97.2, "ωB97M-V in C-PCM": 90.3}, "range_over_the_methods_kJ_per_mol": 23.3, "that_range_as_percent_of_ωB97M-V's_barrier": 32, "by_ωB97M-V_it_runs": "from the separate reactants to saddle 2", "its_parts_by_ωB97M-V_kJ_per_mol": {"energy_in_a_vacuum": 104.9, "the_continuum": -96.9, "zero_point_energy": 13.7, "thermal_enthalpy": -0.1, "minus_T_times_entropy": 52.2}, "the_same_rise_by_the_structures'_B3LYP-D4_kJ_per_mol": 86.8}, "rates": [{"celsius": 25, "barrier_by_ωB97M-V_kJ_per_mol": 73.9, "log10_of_the_rate_per_second_with_1_mol_per_L_of_etchant_with_its_parts_together": {"ωB97M-V": -0.1, "PBE0-D3(BJ)": -1.1, "r²SCAN-D4": -0.4, "LC-ωPBE-D3(BJ)": -4.2, "ωB97M-V in C-PCM": -3.0}}, {"celsius": 80, "barrier_by_ωB97M-V_kJ_per_mol": 84.2, "log10_of_the_rate_per_second_with_1_mol_per_L_of_etchant_with_its_parts_together": {"ωB97M-V": 0.4, "PBE0-D3(BJ)": -0.4, "r²SCAN-D4": 0.2, "LC-ωPBE-D3(BJ)": -3.0, "ωB97M-V in C-PCM": -2.0}}], "other_minima": [{"point": "intermediate 3", "what": "an adduct", "molecules": "GeSiH₇O₂F + H₃O⁺ + 3 H₂O", "free_energy_at_25_C_kJ_per_mol": {"ωB97M-V": 11.1, "PBE0-D3(BJ)": 18.0, "r²SCAN-D4": 18.3, "LC-ωPBE-D3(BJ)": 17.9, "ωB97M-V in C-PCM": 11.8}, "energy_without_thermal_terms_by_ωB97M-V_kJ_per_mol": -63.3, "centre": "Si2", "centre's_charge": 1.3, "centre's_neighbours": [{"atoms": "Si2–Ge4", "group": "GeH₃, which leaves", "length_ang": 2.393, "bond_order": 0.92, "charge": 0.16}, {"atoms": "Si2–O1", "group": "OH", "length_ang": 1.697, "bond_order": 0.67, "charge": -0.85, "hydrogen_bonds_accepted": 1, "angle_from_the_leaving_atom": 118}, {"atoms": "Si2–O3", "group": "OH₂", "length_ang": 2.034, "bond_order": 0.33, "charge": -0.72, "hydrogen_bonds_accepted": 0, "angle_from_the_leaving_atom": 86}, {"atoms": "Si2–F5", "group": "F", "length_ang": 1.701, "bond_order": 0.5, "charge": -0.65, "hydrogen_bonds_accepted": 0, "angle_from_the_leaving_atom": 96}, {"atoms": "Si2–H11", "group": "H", "length_ang": 1.476, "bond_order": 0.86, "charge": -0.2, "angle_from_the_leaving_atom": 123}], "imaginary_modes_counted_as_real_per_cm": ["42i"]}], "net_reaction": {"about": "That bond's reaction with the neutral reagent, between separate molecules in the continuum with no explicit water, each at 1 mol/L but for water, which is pure. Against eight measured equilibria, ωB97M-V's net reactions are 28 kJ/mol (109%) too favourable for the four in which HF replaces a borate's OH, and 6 (47%) off on average for the rest. Against the NBS tables (Wagman et al., J. Phys. Chem. Ref. Data 11, Suppl. 2, 1982), ωB97M-V in SMD hydrates a lone HF 14 kJ/mol (43%) too weakly, and a water 4 kJ/mol (16%) too strongly, which by itself makes the side with HF too high.", "smiles": "F + O[SiH](O)[GeH3] >> O[SiH](O)F + [GeH4]", "free_energy_at_25_C_kJ_per_mol": {"ωB97M-V": -149.4, "PBE0-D3(BJ)": -131.7, "r²SCAN-D4": -147.5, "LC-ωPBE-D3(BJ)": -139.3, "CCSD(T)": -146.2, "ωB97M-V in C-PCM": -151.3}, "energy_without_thermal_terms_by_ωB97M-V_kJ_per_mol": -141.1}, "other_saddles_or_held_points": {"about": "These are the structures' own B3LYP-D4 energies, with no thermal terms, above the reactants' complex. None is on the paths above.", "list": [{"between": ["the reactants' complex", "intermediate 3"], "is_a_saddle": true, "energy_kJ_per_mol": 44.9, "changing_bonds_ang": ["Si–F 2.22", "F–H 1.15", "O–H 1.20"]}, {"between": ["the products' complex", "intermediate 1"], "is_a_saddle": true, "energy_kJ_per_mol": 75.8, "changing_bonds_ang": ["Si–Ge 3.25"]}, {"between": ["intermediate 3", "intermediate 2"], "is_a_saddle": true, "energy_kJ_per_mol": 80.4, "changing_bonds_ang": ["O–H 1.47", "Si–Ge 3.21", "O–H 1.05"]}]}, "starts_in_the_search": 7593, "series": ["Si–GeH₃, with H or OH on the centre, in which what changes is the number of OH groups on the centre", "SiH(OH)₂–GeH₃ with each etchant"], "structures_ang": {"the separate cluster": ["O -0.442 -1.701 1.087", "Si 0.398 -0.875 -0.080", "O 1.960 -0.558 0.377", "Ge -0.744 1.148 -0.652", "H -0.823 -1.207 1.831", "H 0.532 -1.844 -1.187", "H 2.138 0.203 0.952", "H -0.826 2.081 0.575", "H -0.011 1.902 -1.780", "H -2.182 0.850 -1.123"], "the reactants' complex": ["O -0.645 -1.270 -1.435", "Si -1.772 -0.760 -0.296", "O -1.439 0.835 -0.063", "Ge -1.521 -2.008 1.730", "F 1.637 1.932 -2.271", "O 2.249 -0.320 1.221", "O 1.799 -0.413 -1.325", "O -0.615 2.547 -1.929", "O 0.214 1.475 1.859", "H -0.735 -2.148 -1.842", "H -3.113 -0.862 -0.913", "H 0.854 -0.780 -1.398", "H -0.031 -2.102 2.114", "H -2.065 -3.439 1.547", "H -2.286 -1.337 2.888", "H 0.592 2.225 -2.137", "H 3.167 -0.137 1.483", "H 0.980 0.870 1.735", "H 2.027 -1.175 1.628", "H 1.780 0.530 -1.696", "H 2.023 -0.368 -0.330", "H -1.136 2.442 -2.743", "H -0.997 1.903 -1.264", "H -0.137 1.265 2.738", "H -0.829 1.094 0.700"], "saddle 1": ["O 1.610 -0.246 0.879", "Si 0.983 1.335 1.029", "O -0.676 1.439 1.300", "Ge 2.138 3.150 -0.019", "F 0.446 0.982 -0.913", "O -1.839 -1.002 2.004", "O -1.409 -0.165 -1.891", "O -0.865 -2.706 -1.748", "O -0.035 -2.238 0.727", "H 2.125 -0.502 1.661", "H 1.364 1.519 2.477", "H -1.214 1.578 0.505", "H 3.177 2.652 -1.051", "H 2.905 4.021 1.008", "H 1.172 4.091 -0.776", "H -0.564 0.345 -1.450", "H -1.521 -0.080 1.846", "H -2.729 -1.040 1.619", "H 0.655 -1.487 0.685", "H -0.193 -3.035 -2.370", "H -1.222 -1.161 -1.912", "H -1.619 -3.315 -1.823", "H -1.520 0.140 -2.809", "H -0.844 -1.816 1.230", "H -0.325 -2.461 -0.207"], "intermediate 1": ["O -2.489 0.283 0.512", "Si -1.746 1.281 -0.680", "O -0.240 2.021 -0.352", "Ge -0.610 -0.706 -1.664", "F -2.551 2.650 0.026", "O 1.062 -1.094 2.091", "O 3.106 -0.102 -1.503", "O -1.481 -1.589 1.778", "O 1.863 0.891 0.509", "H -3.118 0.746 1.091", "H -2.453 1.552 -1.964", "H 1.009 1.351 0.153", "H 0.245 -1.680 -0.796", "H 0.370 -0.322 -2.823", "H -1.626 -1.657 -2.374", "H -0.487 -1.409 1.899", "H 1.260 -0.895 3.023", "H 1.578 0.135 1.105", "H -0.305 2.919 0.015", "H 3.707 0.535 -1.923", "H 2.439 -0.307 -2.183", "H -1.567 -2.411 1.262", "H -1.911 -0.791 1.208", "H 2.370 0.497 -0.294", "H 1.577 -1.895 1.886"], "saddle 2": ["O -1.287 -0.268 -1.618", "Si -0.762 1.298 -1.476", "O 0.224 1.615 -0.176", "Ge -2.925 1.198 0.941", "F 0.407 1.270 -2.611", "O -0.296 -1.171 2.103", "O 2.675 -1.590 -0.733", "O 0.118 -2.055 -0.224", "O 2.618 0.806 0.187", "H -2.167 -0.448 -1.243", "H -1.666 2.350 -1.930", "H 1.663 1.155 0.022", "H -2.572 0.331 2.248", "H -4.223 0.349 0.570", "H -3.692 2.344 1.733", "H -0.043 -1.692 0.747", "H -1.093 -0.599 2.105", "H 2.696 -0.140 -0.206", "H -0.258 1.667 0.670", "H 3.296 -2.178 -0.267", "H 2.903 -1.657 -1.676", "H 1.095 -1.939 -0.434", "H -0.389 -1.443 -0.836", "H 3.247 1.389 -0.278", "H 0.432 -0.590 2.381"], "intermediate 2": ["O 0.327 -0.685 2.392", "Si 1.276 0.658 2.345", "O 1.657 0.938 0.791", "Ge -0.518 2.021 -1.256", "F 0.408 1.898 2.899", "O -1.068 -1.719 0.394", "O 0.312 -1.397 -1.835", "O -3.112 -0.270 0.068", "O 2.580 -0.813 -0.828", "H 0.061 -1.081 3.239", "H 2.464 0.526 3.189", "H 2.296 -0.093 -0.150", "H -2.065 2.040 -0.846", "H -0.581 3.329 -2.153", "H -0.721 0.996 -2.475", "H -0.518 -1.339 1.143", "H -0.532 -1.647 -0.457", "H 3.187 -0.405 -1.473", "H 0.946 1.379 0.146", "H 0.236 -2.080 -2.523", "H -0.061 -0.568 -2.214", "H -3.571 -0.078 0.902", "H -2.803 0.601 -0.264", "H 1.716 -1.091 -1.320", "H -1.916 -1.120 0.283"], "saddle 3": ["O 0.322 -0.678 2.376", "Si 1.277 0.666 2.304", "O 1.637 0.933 0.752", "Ge -0.483 2.001 -1.235", "F 0.408 1.908 2.861", "O -1.066 -1.722 0.395", "O 0.308 -1.443 -1.840", "O -3.124 -0.281 0.068", "O 2.573 -0.782 -0.817", "H 0.058 -1.058 3.231", "H 2.454 0.539 3.168", "H 2.251 -0.049 -0.136", "H -2.003 2.062 -0.770", "H -0.454 3.363 -2.032", "H -0.706 1.032 -2.480", "H -0.516 -1.334 1.142", "H -0.533 -1.657 -0.458", "H 3.171 -0.363 -1.464", "H 0.856 1.396 0.047", "H 0.242 -2.155 -2.498", "H -0.065 -0.637 -2.258", "H -3.604 -0.124 0.898", "H -2.820 0.603 -0.225", "H 1.731 -1.091 -1.311", "H -1.914 -1.129 0.282"], "the products' complex": ["O -1.757 -1.235 -2.096", "Si -1.588 0.373 -2.183", "O -0.052 0.814 -1.848", "Ge -1.170 0.336 2.303", "F -2.545 1.104 -1.101", "O 1.637 -0.901 -0.874", "O 2.369 0.578 1.117", "O -0.163 -2.699 -0.371", "O 0.747 2.553 -0.105", "H -1.244 -1.782 -1.453", "H -2.043 0.819 -3.501", "H 0.179 1.565 -1.202", "H -2.361 -0.286 3.053", "H -1.489 1.801 1.957", "H 0.080 0.285 3.201", "H 1.033 -1.667 -0.592", "H 1.020 -0.248 -1.349", "H 0.040 2.796 0.513", "H -0.903 -0.452 1.015", "H 2.044 0.311 1.993", "H 1.961 -0.405 -0.043", "H -0.483 -2.717 0.546", "H 0.017 -3.624 -0.610", "H 1.343 1.966 0.412", "H 3.326 0.713 1.220"], "intermediate 3": ["O -0.316 -1.120 -1.397", "Si 1.201 -0.412 -1.676", "O 1.034 0.355 0.200", "Ge 1.269 1.855 -2.438", "F 1.381 -1.127 -3.209", "O 1.065 -1.535 2.133", "O -1.670 -1.791 2.284", "O -1.146 1.963 0.697", "O -2.172 -0.409 0.223", "H -0.648 -1.652 -2.138", "H 2.361 -1.102 -1.079", "H 0.293 0.973 0.415", "H 1.262 1.948 -3.980", "H 0.059 2.662 -1.915", "H 2.541 2.572 -1.933", "H 1.494 -2.353 1.830", "H 1.543 -1.284 2.940", "H -2.014 -0.961 1.092", "H 1.065 -0.322 0.929", "H -2.010 -1.408 3.109", "H -0.685 -1.735 2.347", "H -1.248 2.653 0.020", "H -1.279 2.404 1.552", "H -1.454 -0.716 -0.443", "H -1.927 0.543 0.436"]}, "run_times": ["search by a learned potential (OrbMol-v2) plus a model of solvation (25 atoms): 759 s on 32 vCPUs (AMD EPYC).", "convergence of saddles, with the descents to their ends, by B3LYP-D4 in C-PCM water, in PySCF, 6 runs (25 atoms): 410 to 1,107 s each on 8 vCPUs (AMD EPYC, Intel Xeon).", "relaxation of the lowest candidates by B3LYP-D4 in C-PCM water, in PySCF, 7 runs (25 atoms): 126 to 2,299 s each on 8 vCPUs (AMD EPYC, Intel Xeon).", "vibrations by B3LYP-D4 in C-PCM water, in PySCF, 8 runs (25 atoms): 547 to 1,076 s each on 16 vCPUs (AMD EPYC, Intel Xeon).", "def2-TZVPD single points in PySCF, in four functionals in SMD water, and in ωB97M-V also in C-PCM and a vacuum, 17 runs (2 to 25 atoms): 11 to 1,331 s each on 4 vCPUs (AMD EPYC).", "search by a learned potential (OrbMol-v2) plus a model of solvation, 4 runs (2 to 10 atoms): 11 to 215 s each on 4 vCPUs (AMD EPYC).", "relaxation of the lowest candidates by B3LYP-D4 in C-PCM water, in PySCF, 5 runs (2 to 15 atoms): 12 to 165 s each on 4 vCPUs (AMD EPYC, Intel Xeon).", "vibrations by B3LYP-D4 in C-PCM water, in PySCF, 5 runs (2 to 15 atoms): 7 to 311 s each on 4 vCPUs (AMD EPYC).", "search by a learned potential (OrbMol-v2) plus a model of solvation (15 atoms): 392 s on 16 vCPUs (AMD EPYC)."]}